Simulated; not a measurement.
{"formula": "YB", "space_group": "R-3m", "property": "Bader charges", "method": {"name": "r²SCAN+rVV10, with Bader's analysis of the density", "program": "our DFT code", "known_error": "In our tests on over 100 crystals, our DFT code's and VASP's mean charges of an element differed by 0.01 e in the median, and by about 0.3 e at most, in perchlorates, where our DFT code's match a calculation with all the electrons."}, "notes": ["A Bader charge is not an oxidation state: in a salt it's usually smaller, and in an alloy it also counts how the atoms share the space.", "Our own script averages the atoms' charges, and gives any maximum of the density on a bond between two like atoms of a non-metal or metalloid to those atoms.", "Electrons between the atoms, as in an electride, count as an atom's unless the density has a maximum there."], "values": {"mean_charges_e": {"Y": 1.09, "B": -1.09}, "mean_basin_volumes_Å3": {"Y": 20.4, "B": 13.8}}, "structure": {"cell": {"a": 3.34, "c": 21.196}, "sites": [["Y", "6c", 0, 0, 0.0882], ["B", "6c", 0, 0, 0.3327]], "relaxed_in": "r²SCAN+rVV10", "starting_structure": "a calculated one, made by putting other elements into a structure from the Materials Project or the Crystallography Open Database and relaxing it with the learned potential PET-OMat"}, "ground_state": {"method": "r²SCAN+rVV10", "program": "our DFT code", "energy_above_hull_meV_per_atom": 60, "magnetic_order": "none"}, "notes_on_the_results": {"notes": ["The remaining notes are on the crystal's structure and ground state.", "Another structure of this formula, one from Alexandria in space group Cmcm, lies 31 meV per atom below the crystal."]}, "run_times": {"this_property": ["Our DFT code, r²SCAN+rVV10 single point with Bader charges (4 atoms, 3,200 k-points): 17 s on 4 vCPUs (AMD EPYC)."]}}